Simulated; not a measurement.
{"formula": "Zn2Sn2AsP3", "space_group": "C2", "property": "band gap under pressure", "method": {"name": "r²SCAN, from cells of slightly less and more volume with the shape and atoms relaxed, at 0 K", "program": "dft", "known_error": "In our tests of r²SCAN on nine mostly stiff crystals without moments, the gap's dE/d ln V was on average 1.0 eV from the measured one and its dE/dP 7 meV per GPa, though a soft crystal's error per GPa can be many times that."}, "notes": ["The slopes leave out spin–orbit coupling, which can change them."], "values": {"gap_slope_with_pressure_meV_per_GPa": 73.4, "gap_slope_with_log_volume_eV": -5.18, "least_direct_gap_slope_with_log_volume_eV": -5.18, "hydrostatic_bulk_modulus_GPa": 70.7}, "structure": {"cell": {"a": 12.779, "b": 5.695, "c": 5.709, "beta": 116.54}, "sites": [["Zn", "4c", 0.1292, 0, 0.8696], ["Sn", "4c", 0.1258, 0.5119, 0.3793], ["As", "2a", 0, 0.2292, 0], ["P", "2b", 0, 0.7795, 0.5], ["P", "4c", 0.2501, 0.258, 0.7694]], "relaxed_in": "r²SCAN", "starting_structure": "a calculated one from the Open Quantum Materials Database"}, "ground_state": {"method": "r²SCAN", "program": "dft", "energy_above_hull_meV_per_atom": 3, "band_gap_eV": 1.0, "band_gap_with_spin_orbit_eV": 0.96, "magnetic_order": "none"}, "notes_on_the_results": {"notes": ["With 2% less and more volume (steps of 0.02 in ln V), and the shape and atoms relaxed, the pressure changes by +1.48 and −1.35 GPa, which is a bulk modulus of 70.7 GPa. Each 1% of volume changes a by 0.33%, b by 0.33% and c by 0.34%, and the angles too.", "The r²SCAN gap changes by +104 meV when squeezed and by −104 meV when stretched, so dE/d ln V is −5.18 eV and dE/dP is 73.4 meV per GPa.", "The gap stays direct, so the least direct gap has nearly the same slope.", "The remaining notes are on the crystal's structure and ground state.", "At its size, the gap in r²SCAN is typically 20 to 40% too narrow, by our tests, and can be under half the real one."]}, "run_times": {"this_property": ["r²SCAN relaxation in a fixed cell, 7 runs (8 atoms, 200 k-points): from 7 s (1 step) to 58 s (4 steps) on 16 vCPUs, summing to 2.6 min.", "r²SCAN single point with band energies, 3 runs (8 atoms, bands at 48 k-points): from 10 s (48 k-points) to 13 s (128 k-points) on 4 vCPUs (AMD EPYC), summing to 35 s.", "Together these used 44 vCPU-minutes."]}}